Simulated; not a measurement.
{"material": "amorphous Sb₃₅As₂₉S₃₆", "nominal_atomic_percent": {"As": 29.0, "S": 36.0, "Sb": 35.0}, "how_its_cells_were_made": "A learned potential (a NEP) cooled 6 melts of about 100 atoms (starting temperature 1200 K) at 0.7 K/ps, under 0.3 GPa, and another, PET-MAD, annealed them. VASP, in r²SCAN+rVV10 without spin, then relaxed each glass's atoms and volume at 0 K. The melts were cooled under a load, which was chosen to bring six trial glasses near their measured densities. So fast a quench leaves more disorder than a real glass has, and the composition may really crystallise or unmix.", "cells": 6, "density": {"method": "The volume that VASP's r²SCAN+rVV10 gave after the learned potential's quench.", "known_error": "It was about 4% under the measured density in 32 chalcogenide glasses and films.", "g_per_cm3": 4.6}, "thermal_conductivity": {"method": "Calculated by the harmonic theory of Allen and Feldman, in r²SCAN+rVV10 without spin, by our plane-wave PAW DFT code. That relaxed each cell's atoms again at its volume, to 0.003 eV/Å, and found its force constants by perturbation theory, at 300 eV and Γ. They were interpolated to 4×4×4 wavevectors, with the long-ranged forces of the Born charges. Those forces are left out in cells 3 and 6, and the levels there are smeared by 0.05 eV. A mode's diffusivity sums its couplings to the others by the heat flux, and we gave that sum's delta function a Gaussian's standard deviation of 0.45 to 0.47 meV, which is four spacings of the lower half of the modes. The modes have Bose–Einstein statistics, and the structure is frozen at every temperature. Anharmonicity, the long free paths of sound waves, any electrons' heat and a film's interfaces are left out.", "known_error": "It usually reads low, and it failed its check on changes. For about 35 chalcogenide glasses and films at room temperature, it gave a median of about 0.75 of the measured value, and 0.6 to 1.15 for eight in ten. Most bulk selenides read about 0.7, as did Ge₂Sb₂Te₅, the best-measured film, while one laboratory's films and two Te-rich glasses mostly read high. It followed the changes among bulk Ge–Ga–Se glasses, but among like tellurides it did worse than assuming none. Other temperatures are unchecked, and many such glasses soften or crystallise below 600 K.", "numerical_tests": "In tests on about ten chalcogenide cells, another k-point moved the value at 300 K by up to 4%, and the recommended 500 eV by about 1% at most. Leaving out the Born charges' forces lowered it by 2 to 6%. VASP's force constants, with our own sum, gave 7% more in one cell. Twice the atoms moved GeSe₂'s by −1 ± 3%.", "at_300_k_w_per_m_k": 0.167, "its_standard_error_over_the_cells": 0.006, "by_cell_at_300_k_w_per_m_k": {"1": 0.156, "2": 0.161, "3": 0.152, "4": 0.183, "5": 0.185, "6": 0.165}, "thermal_diffusivity_at_300_k_mm2_per_s": 0.117, "by_temperature_w_per_m_k": {"100 K": 0.145, "150 K": 0.157, "200 K": 0.162, "250 K": 0.165, "300 K": 0.167, "400 K": 0.169, "500 K": 0.17, "600 K": 0.17}, "notes_on_the_results": {"cautions": ["Cell 6: Its response to a field was very uneven, or off by over 10% by the program's estimate, so it was run again without the field."]}}, "minimum_thermal_conductivity": {"method": "Cahill and Pohl's formula, for comparison, with the speeds of sound from Voigt's averages of VASP's r²SCAN+rVV10 elastic constants. For those a learned potential proposed how the ions follow a strain.", "known_error": "It reads high. For about 35 chalcogenides, the value at 300 K was a median 1.3 times the measured one, and 1.1 to 2.1 for eight in ten. Such cells' Young's moduli average about 14% under the measured ones, so the speeds are probably a little low.", "longitudinal_and_transverse_speeds_km_per_s": [2.66, 1.47], "at_300_k_w_per_m_k": 0.34, "at_high_temperature_w_per_m_k": 0.34}, "thermodynamics": {"method": "Our harmonic sums over the same r²SCAN+rVV10 modes of our DFT code, at constant volume.", "known_error": "They weren't checked against measurements. They leave out anharmonicity, expansion, the glass transition and the configurational entropy.", "heat_capacity_j_per_g_k": {"100 K": 0.217, "150 K": 0.264, "200 K": 0.288, "250 K": 0.301, "300 K": 0.309, "400 K": 0.317, "500 K": 0.321, "600 K": 0.323}, "vibrational_entropy_at_300_k_j_per_k_and_mole_of_atoms": 38.6, "zero_point_energy_mev_per_atom": 29.3}, "vibrations": {"method": "Our sums over the same harmonic r²SCAN+rVV10 modes and Allen–Feldman diffusivities of our DFT code, with the cells pooled. A participation ratio is 1 where all atoms share a mode's energy equally.", "known_error": "They weren't checked against measurements. In four cells of various glasses, VASP's wavenumbers agreed within about 5 cm⁻¹ (root mean square). So small a cell describes the lowest band poorly, and overstates a localised mode's participation ratio.", "columns": ["per cent of the modes", "their mean diffusivity in mm²/s", "per cent of the conductivity at 300 K", "their mean participation ratio at Γ", "per cent of the infrared intensity at Γ, by the Born charges of cells 1, 2, 4 and 5"], "by_wavenumber_per_cm": {"0 to 50": [13.1, 0.336, 39.9, 0.41, 2.1], "50 to 100": [23.2, 0.164, 34.2, 0.4, 7.3], "100 to 150": [17.0, 0.081, 12.2, 0.28, 11.9], "150 to 200": [12.6, 0.03, 3.2, 0.12, 11.9], "200 to 250": [12.9, 0.028, 2.9, 0.1, 18.4], "250 to 300": [10.5, 0.055, 4.5, 0.11, 32.1], "300 to 350": [9.0, 0.044, 3.0, 0.1, 14.9], "350 to 400": [1.6, 0.005, 0.1, 0.03, 1.1], "400 to 450": [0.1, 0.001, 0.0, 0.02, 0.2]}}, "dielectric_response": {"method": "Perturbation theory in r²SCAN+rVV10 by our DFT code, on one shifted k-point, with the ions' part from the harmonic modes at Γ. One soft mode can dominate that part in a cell, so these are medians over cells 1, 2, 4 and 5.", "known_error": "These weren't checked against measurements, and defect levels in a quenched cell's gap can inflate them. In 99 chalcogenide cells the electronic constant was a median 6% above that of a method in VASP, and the static one 9%. In cells 1, 2, 4 and 5, the program warned that the k-points may be too few for this response.", "electronic_dielectric_constant": 12.9, "static_dielectric_constant": 23.8, "mean_born_charges_e": {"As": -0.12, "S": -2.32, "Sb": 2.46}}, "run_times": ["r²SCAN+rVV10 relaxation, perturbation theory with a field and Allen–Feldman sums in our DFT code, 5 runs (100 atoms): 678 to 923 s each on 16 vCPUs (AMD EPYC).", "r²SCAN+rVV10 relaxation, perturbation theory and Allen–Feldman sums in our DFT code, 2 runs (100 atoms): 613 to 743 s each on 16 vCPUs (AMD EPYC)."]}